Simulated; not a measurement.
{"formula": "CaFe4Sb12", "space_group": "Im-3", "property": "relaxed structure and ground state", "method": {"name": "rVV10", "program": "VASP 6.6.1", "in_general": "The crystal is relaxed with density functional theory in VASP, a plane-wave PAW code, using rVV10, a nonlocal van der Waals functional, with spin. DFT starts from a learned potential's guess (PET-MAD or PET-OMat) where that lies near the starting structure, and from the starting structure too where the guess goes far. A few collinear magnetic orders are tried wherever a moment survives, and the relaxation keeps the starting symmetry unless such an order lowers it. All this is at 0 K, for perfectly ordered crystals, without zero-point energy, spin–orbit coupling or a Hubbard U. VASP gives the energies, forces and stresses, and our own optimiser moves the atoms and the cell, with the stress corrected for the finite cutoff.", "caveats": ["This functional's exchange is a GGA's, which makes a magnetic insulator's gap far too narrow, or closes it. In our test rev-vdW-DF2 gave NiCl₂ 1.0 eV, where HSE06 gave 4.2."]}, "notes": ["This functional's exchange is a GGA's, which makes a magnetic insulator's gap far too narrow, or closes it. In our test rev-vdW-DF2 gave NiCl₂ 1.0 eV, where HSE06 gave 4.2."], "values": {"volume_Å3_per_atom": 23.69, "density_g_per_cm3": 7.11, "formation_energy_eV_per_atom": -0.084, "band_gap_eV": 0.0, "magnetic_order": "ferromagnetic", "net_spin_moment_μB_per_formula_unit": 1.97, "largest_atomic_spin_moment_μB": 0.62}, "structure": {"cell": {"a": 9.304}, "sites": [["Ca", "2a", 0, 0, 0], ["Fe", "8c", 0.25, 0.25, 0.25], ["Sb", "24g", 0, 0.1606, 0.3337]], "relaxed_in": "rVV10", "starting_structure": "a calculated one from the Materials Project", "before_relaxation": {"space_group": "Im-3", "cell": {"a": 9.159}, "sites": [["Ca", "2a", 0, 0, 0], ["Fe", "8c", 0.25, 0.25, 0.25], ["Sb", "24g", 0, 0.1606, 0.3349]]}}, "notes_on_the_results": {"notes": ["Relaxed CaFe₄Sb₁₂: space group Im-3, 17 atoms in the primitive cell, 23.69 Å³ per atom, 7.11 g/cm³", "Neighbours: Ca has 12 Sb at 3.45 Å [distorted icosahedron]. Fe has 6 Sb at 2.59 Å [octahedron, angles 86 to 94°]. Sb has 2 Fe at 2.59 Å (128° apart), 2 Sb at 2.99 and 3.10 Å and 1 Ca at 3.45 Å.", "Formation energy: −0.084 eV per atom, from fcc Ca (space group Fm-3m), ferromagnetic bcc Fe (space group Im-3m) and rhombohedral Sb (space group R-3m).", "Magnetism: ferromagnetic, with a net moment of 1.97 μB per formula unit (μ₀M = 0.057 T). The moments within atomic spheres, whose radii are about 0.4 of each atom's shortest bond and so grow with it, are Ca −0.05, Fe 0.62 μB.", "This is the lowest state found from ten collinear starts. On the structure relaxed from parallel spins, rougher runs with fewer k-points give the states these energies in meV per Fe, by the share of Fe–Fe pairs that are opposed: parallel, 0; 1/3 at 4.65 Å and 2/3 at 6.58 Å (0.8 μB on Fe), +6.4; all at 4.65 Å and none at 6.58 Å (0.8 μB on Fe), +9.7; 1/3 at 4.65 Å and half at 6.58 Å, +16.7. With each relaxed and with the full k-points, the best other state lies 7.4 meV per Fe higher. The list leaves out further states, from +17.3 up.", "Band gap (rVV10): none, so it is a metal. The density of states at the Fermi level, averaged over about 0.1 eV, is 0.70 per eV per atom. Its spin polarisation is 99%, in favour of the minority spin. It isn't a half-metal: the majority spin has a gap of 0.18 eV, but the Fermi level lies 0.15 eV below it."]}, "run_times": {"this_calculation": ["VASP, rVV10 single point, 16 runs: from 71 s (17 atoms, 4×4×4 k-mesh, light settings) to 62 min (34 atoms, 54 k-points, spin-polarised) on 32 vCPUs, summing to 4.9 h.", "The learned potential PET-OMat, finite-difference Hessian to precondition DFT's relaxation, 6 runs: from 8 s to 10 s (both of those: 34 atoms) on 4 vCPUs (AMD EPYC), summing to 55 s.", "VASP, rVV10 relaxation, 6 runs (spin-polarised): from 7.2 min (17 atoms, 4×4×4 k-mesh, 3 steps) to 3.5 h (34 atoms, 3×3×3 k-mesh, 9 steps) on 32 vCPUs, summing to 12 h.", "VASP, rVV10 single point with band energies (17 atoms, 108 k-points, bands at 36 k-points, spin-polarised): 22 min on 32 vCPUs (Intel Xeon).", "Together these used 549 vCPU-hours."]}}